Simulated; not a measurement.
{"formula": "Ta3B2", "space_group": "P4/mbm", "property": "relaxed structure and formation energy", "method": {"name": "r²SCAN", "program": "dft", "known_error": "On alloys and other crystals with few anions or none in our tests, it missed measured formation enthalpies by 0.05 eV per atom and volumes by 1.5% on average."}, "notes": ["A learned potential took the relaxation's first steps, and DFT finished it. No distortion of lower symmetry was looked for, except any that an order of spins or orbitals brings, so the crystal may be unstable against one.", "The values with spin–orbit coupling rest on a further run, with no atom moved. All the others leave it out.", "The hull is built from a list of measured and predicted phases of these elements, in the same method. Most of those were relaxed by a learned potential and then loosely by DFT, which in a few left the potential's cell as it was.", "In our tests the cohesive energies of 22 transition metals missed by 0.4 eV per atom on average, and a compound carries its elements' errors in proportion.", "The states at the Fermi level are averaged over about 0.1 eV.", "A label such as Ta1 counts that element's sites, in the structure's order.", "The formation energy is relative to bcc Ta and α-rhombohedral B.", "Our list of phases has no other structure of this formula, so none was compared."], "structure": {"cell": {"a": 6.183, "c": 3.289}, "sites": [["Ta", "2a", 0, 0, 0], ["Ta", "4h", 0.177, 0.677, 0.5], ["B", "4g", 0.3915, 0.8915, 0]], "relaxed_in": "r²SCAN", "before_relaxation": {"source": "a calculated one from the Materials Project", "space_group": "P4/mbm", "cell": {"a": 6.188, "c": 3.291}, "sites": [["Ta", "2a", 0, 0, 0], ["Ta", "4h", 0.1773, 0.6773, 0.5], ["B", "4g", 0.3918, 0.8918, 0]]}}, "values": {"formation_energy_eV_per_atom": -0.742, "energy_above_hull_meV_per_atom": 0, "cohesive_energy_eV_per_atom": 7.99, "band_gap_eV": 0.0, "states_at_fermi_level_per_eV_per_atom": 0.24, "unenhanced_sommerfeld_coefficient_mJ_per_K2_per_mol_of_atoms": 0.57, "density_g_per_cm3": 14.91, "volume_Å3_per_atom": 12.57, "magnetic_order": "none", "formation_energy_with_spin_orbit_eV_per_atom": -0.745, "band_gap_with_spin_orbit_eV": 0.0, "states_at_fermi_level_with_spin_orbit_per_eV_per_atom": 0.25, "dimensions_of_bonding": 3, "is_polar": false, "nearest_neighbours_Å": {"B–B": 1.9, "Ta–B": 2.45}, "neighbours": {"Ta1": "4 B at 2.51 Å and 10 Ta (8 at 2.81 and 2 at 3.29 Å)", "Ta2": "6 B (4 at 2.45 and 2 at 2.49 Å) and 11 Ta at 2.81 to 3.29 Å", "B": "1 B at 1.90 Å and 8 Ta (4 at 2.45, 2 at 2.49 and 2 at 2.51 Å)"}, "lowest_mixture_of_other_formulas": [{"formula": "TaB", "space_group": "Cmcm", "share_of_atoms": 0.8, "formation_energy_eV_per_atom": -0.884, "structure_is_from": "the Materials Project"}, {"formula": "Ta", "space_group": "P-42_1m", "share_of_atoms": 0.2, "formation_energy_eV_per_atom": -0.01, "lies_below_the_elements_reference": true, "structure_is_from": "the Materials Project"}], "energy_above_that_mixture_meV_per_atom": -32}, "measured": ["Measured: density 15.01 g/cm³ (D5a, tetragonal).", "Measured: density 15 g/cm³ (X-ray)."], "notes_on_the_results": {"notes": ["The relaxed crystal is itself among the listed phases, one from the Materials Project, and the Materials Project or the COD lists a sample in its space group.", "No lower state came from starting with parallel spins."]}, "run_times": {"relaxation_and_ground_state": ["r²SCAN single point, 5 runs (10 atoms): from 5 s (252 k-points, light settings) to 31 s (252 k-points, spin-polarised, light settings) on 4 vCPUs (Intel Xeon), summing to 91 s.", "r²SCAN relaxation (10 atoms, 300 k-points, 6 steps): 51 s on 4 vCPUs (Intel Xeon).", "r²SCAN single point with band energies (10 atoms, 350 k-points, bands at 183 k-points): 7 s on 16 vCPUs (Intel Xeon).", "r²SCAN single point with density of states (10 atoms, 225 k-points, 1,800-point k-mesh for the density of states): 19 s on 4 vCPUs (Intel Xeon).", "r²SCAN+SOC single point with density of states (10 atoms, 225 k-points, 1,800-point k-mesh for the density of states): 61 s on 16 vCPUs (Intel Xeon).", "Together these used 29 vCPU-minutes."]}}